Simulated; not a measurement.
{"formula": "YbGa", "space_group": "Pm-3m", "property": "plasma frequency and Fermi velocity", "method": {"name": "r²SCAN", "program": "The DFT code and BoltzTraP2 26.3.1", "known_error": "In our tests on 28 metals, its plasma frequencies missed the measured ones by 13% in the median and were mostly too high, most of all in the magnets Fe and FeSn, at 1.7 and 2.6 times the measured."}, "notes": ["BoltzTraP2 interpolated the bands from 2548 irreducible k-points. The sums over the Fermi surface are at 300 K, without spin–orbit coupling. The plasma frequency is Drude's, unscreened. All electrons are taken to have one mean free path λ, which isn't calculated. Correlations that make electrons heavier are left out.", "The remaining notes are on the crystal's structure and ground state.", "A real form can lie above another if it is made at high pressure or temperature. DFT can also misrank two forms, as r²SCAN puts rutile above anatase, and hcp Co above bcc.", "r²SCAN binds trivalent Yb too weakly, by about 0.6 eV for each Yb atom beyond its usual error, and divalent YbCl₂ by 0.4, in our tests against measurement. It also puts Yb's filled 4f levels too high, which narrows the gap of a compound of divalent Yb or closes it."], "caution": "The crystal's structure or ground state is in some doubt; see the notes after the results.", "structure": {"cell": {"a": 3.561}, "sites": [["Yb", "1a", 0, 0, 0], ["Ga", "1b", 0.5, 0.5, 0.5]], "relaxed_in": "r²SCAN", "starting_structure": "a measured one from the Crystallography Open Database"}, "values": {"plasma_frequency_eV": 4.68, "rms_fermi_velocity_1e5_m_per_s": 4.86, "resistivity_times_mean_free_path_1e-16_ohm_m2": 11.4}, "ground_state": {"method": "r²SCAN", "program": "dft", "energy_above_hull_meV_per_atom": 10, "magnetic_order": "none"}, "notes_on_the_results": {"notes": ["On their own k-mesh, these sums have 0.80 states per eV and atom at the Fermi level.", "The remaining notes are on the crystal's structure and ground state.", "The crystal's relaxation began in space group P4/mmm with 2 atoms in the primitive cell, and ended within 0.03 Å of the higher symmetry of space group Pm-3m.", "The crystal lies 10 meV per atom above another structure of this formula, one built by analogy with a form of CaIn, in space group I4/mmm.", "Spin–orbit coupling takes the ground state's density of states at the Fermi level from 0.82 to 1.77 per eV per atom. So large a change may come from a sharp peak, and is then unreliable."]}, "run_times": {"this_property": ["r²SCAN single point with band energies, 7 runs (2 atoms, 972 k-points): from 7 s (bands at 320 k-points) to 26 s (bands at 2,548 k-points) on 4 vCPUs (AMD EPYC), summing to 86 s.", "BoltzTraP2, band interpolation and Boltzmann transport, 4 runs (2 atoms, 10 bands): from 30 s (150 irreducible k-points) to 65 s (2,548 irreducible k-points) on 4 vCPUs (Intel Xeon), summing to 2.6 min.", "Together these used 16 vCPU-minutes."]}}